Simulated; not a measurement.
{"what": "Modifying a surface, as before an etch: OH replaced by F, on GaN(0001), with OH on three in four of the top Ga atoms and H₂O on the rest", "coverage": "3 exchanges in the cell, which is 2.9 per nm², or 1/4 for each (1×1) cell of the unreconstructed face", "series": "The coverage changes, through 1, 3, 6 and 9 in the cell.", "method": "Plane-wave PAW DFT in our DFT code, with a smooth cutoff centred on 570 eV, a Γ-centred 2×2 mesh, a dipole correction, and Gaussian smearing of 0.02 eV, extrapolated to zero. Slabs and gases were relaxed in r²SCAN+rVV10. RPBE, rev-vdW-DF2 and HSE06 are single points on the r²SCAN+rVV10 structures and lattice, and of those only rev-vdW-DF2 has dispersion. The cell keeps the untreated lattice, so a modified layer can be strained. Energies have no zero-point, thermal or spin–orbit terms, and none is a barrier. Each slab's energy had a search for lower electronic states, spin-polarised ones included (a lighter one in HSE06). Each gas is the lowest of a few shapes, in each functional's own lowest spin, which needn't be the measured ground state.", "starting_surface": "Ga₄₈H₂₄N₄₈O₁₂, over 104.9 Å². The slab was cut from the bulk crystal, with 4 bilayers, and H on three in four of the back's N atoms, which fills its bands. The lowest 2 bilayers and those H are held. The top's arrangement is the lowest in DFT of several that annealing with the learned potential PET-MAD-S proposed. The slab is undoped, so the field of the crystal's spontaneous polarisation isn't screened by carriers.", "search": "Basin hopping with short anneals, on the learned potentials PET-MAD-XS and PET-MAD-S (1.6), which have no spin, tried 3,842 structures, with the added atoms on the surface, in its bonds and beneath it. The lowest structures with other added elements were also tried here, first on a learned potential. The surface's own atoms could move, but none was added or lost beyond the exchange, which fixes only the net composition. A structure didn't count if a molecule had come off (but for a hydride that hydrogen bonds hold), if two like added atoms had bonded, if one lay among the held atoms, or if it stood over 6 Å above the starting top. DFT calculated 16 of them and relaxed 13, with PET-MAD-S choosing the optimiser's steps. The lowest in this cell needn't be the real surface's form, nor one that it can reach.", "known_errors": "This surface's values haven't been checked against measurements. On elemental metals, r²SCAN+rVV10 overbound 14 measured adatoms by a mean 12% of their bonds (0.41 eV), and RPBE erred by 5%. Against nine measured enthalpies of reactions among main-group gases, the bare electronic energies were off by a mean 2% (0.16 eV) in r²SCAN+rVV10, 8% in RPBE, 5% in rev-vdW-DF2 and 2% in HSE06. Against four of tungsten's fluorides, which also lack spin–orbit coupling, r²SCAN+rVV10 overbound by a mean 7% (0.9 eV). Removal energies haven't been checked against measurements, and aren't etch rates. They can jump by several eV between coverages, with how well the hole heals. Of about 1,600 whose remaining atoms another calculation also reached, a fifth were over 10% lower with the rest in its lowest known form. RPBE's removal energies can be far below the others'. In one test each on Si, TiN and HfO₂, relaxing the slabs in RPBE at its own volume raised them by 1, 5 and 19% (up to 0.65 eV), which closed under a fifth of that difference. A second search, twice as hard and from another seed, ended over 0.05 eV a cell above or below the first in 3 of 78 plain overlayers, and in 33 of 76 rebuilt layers. Those 33 differed by a median 3% of the mean reaction energy (0.04 eV), and four by over 10%. On the same structures and one k-point, VASP differed from our DFT code by a mean 0.7% in both 173 reaction energies (0.01 eV) and 100 removal energies (0.03 eV).", "lowest_structure_in_r²SCAN+rVV10": "The added atoms lie on the surface, and break none of its back bonds.", "reaction_energies_eV (negative is downhill)": [{"reaction": "OH(surface) + HF(g) → F(surface) + H₂O(g)", "mean_from_the_starting_surface": {"r²SCAN+rVV10": -0.32, "RPBE": -0.42, "rev-vdW-DF2": -0.29, "HSE06": -0.37}, "methods_on_its_sign": "they agree", "mean_from_1_to_3_in_the_cell": {"r²SCAN+rVV10": -0.3, "RPBE": -0.39, "rev-vdW-DF2": -0.27, "HSE06": -0.34}}, {"reaction": "OH(surface) + 1/2 F₂(g) → F(surface) + 1/2 O₂(g) + 1/2 H₂(g)", "mean_from_the_starting_surface": {"r²SCAN+rVV10": -0.65, "RPBE": -0.75, "rev-vdW-DF2": -0.58, "HSE06": -0.66}, "methods_on_its_sign": "they agree"}], "taking_off_an_atom": {"about": "The energy to take one atom of the surface into the gas, alone or with ligands from within 5 Å. PET-MAD-S ranked up to 12 unlike atoms that have enough within that reach, mostly with only their own and the nearest others, and DFT relaxed what the easiest of those left behind. That had no further search, so each value is an upper bound on its reaction's energy in this cell. A lone atom was taken from a modified site. Bonds and moves are net changes, since a like atom can drop into the hole. Only these products were tried.", "from_this_surface": [{"leaves_as": "GaF₃(g)", "its_unpaired_electrons_in_r²SCAN+rVV10": 0, "energy_eV": {"r²SCAN+rVV10": 7.6, "RPBE": 5.57, "rev-vdW-DF2": 6.92, "HSE06": 6.71}, "methods_on_the_sign": "they agree", "bonds_cut": {"Ga–N": 3, "Ga–O": 1, "Ga–F": 3}, "net_bonds_gained_by_the_rest": {"Ga–O": 1}, "its_ligands": "It had none of its 3 ligands, and took 3 from other atoms.", "atoms_tried": 2, "largest_move_of_the_rest_Å": 3.2, "with_the_rest_in_its_lowest_known_form": {"about": "Another calculation reached a lower structure of the remaining atoms, by taking GaBr₃ off the surface with OH replaced by Br (3 in the cell), in another structure of that surface. Getting there from this one may take several hops, which weren't calculated.", "energy_eV": {"r²SCAN+rVV10": 6.28, "RPBE": 3.93, "rev-vdW-DF2": 5.55, "HSE06": 5.29}}}]}, "the_modified_layer": {"about": "All in r²SCAN+rVV10, as means over each group. For the surface's own atoms, two numbers are the values before and after the modification. Bonds are judged by distance. A back bond joins two of the starting surface's atoms, other than H and terminal groups, and counts as broken once it's 25% longer or another atom has gone into it. ICOHP (more negative for a stronger covalent bond, and not a bond energy) and the bond order ICOBI come from our DFT code's own, still provisional projection, and compare only between bonds of the same elements. Bader's charges are left out where their basins are in doubt. Löwdin's depend on the projection, and show only trends.", "added_atoms": [{"atoms": "3 F, bonded to 1 Ga", "height_over_those_Å": 1.77, "Bader_charge_e": -0.77, "Löwdin_charge_e": -0.52, "F–Ga": {"length_Å": 1.793, "ICOHP_eV": -6.66, "ICOBI": 0.6}}], "lowest_and_highest_added_atom_over_the_starting_top_Å": [-0.62, -0.58], "mean_distance_to_the_nearest_like_added_atom_Å": {"F": 3.27}, "the_surface's_atoms": [{"atoms": "3 Ga, bonded to 1 F of the added atoms", "rise_Å": -0.04, "Bader_charge_e": [1.74, 1.78], "change_of_Löwdin_charge_e": 0.07, "back_bonds_an_atom": {"before": 3.0, "kept": 3.0}, "kept_back_bonds": {"to": "N", "length_Å": [1.949, 1.939], "ICOHP_eV": [-5.6, -5.7], "ICOBI": [0.651, 0.661]}}], "broken_back_bonds_in_the_cell": 0}, "levels_eV": {"about": "The edges are the highest filled and lowest empty levels on the mesh, from the vacuum over the top face. The whole slab's are often states of its untreated back, so the upper half's take only levels with a third or more of their weight above about the starting slab's middle, and can jump by 1 eV or more as a level crosses that share. They are a thin slab's, which may be surface states, and aren't the bulk's ionisation energy or electron affinity.", "edges": {"r²SCAN+rVV10": {"before": {"whole_slab": [-6.54, -3.9], "upper_half": [-6.54, -3.06]}, "after": {"whole_slab": [-6.98, -4.33], "upper_half": [-6.98, -3.48]}}, "HSE06": {"before": {"whole_slab": [-7.14, -3.73], "upper_half": [-7.14, -2.93]}, "after": {"whole_slab": [-7.6, -4.17], "upper_half": [-7.6, -3.37]}}}, "rise_of_the_vacuum_level_over_the_held_atoms'_potential": {"r²SCAN+rVV10": 0.43, "RPBE": 0.42, "rev-vdW-DF2": 0.42, "HSE06": 0.45}}, "other_structures": {"others_that_r²SCAN+rVV10_relaxed_to_within_0.01_to_0.2_eV_a_cell": 6, "some_with_other_sites_or_bonds (which needn't be the next lowest)": [{"r²SCAN+rVV10_energy_above_this_one_eV_a_cell": 1.32, "added_atoms": "3 F bonded to 1 Ga. Broken bonds of the surface's own: 1."}]}, "structure": {"about": "Relaxed in r²SCAN+rVV10, in Cartesian Å, and without its 81 deepest atoms.", "cell": [[11.006, 0.0, 0.0], [-5.503, 9.531, 0.0], [0.0, 0.0, 31.0]], "added": ["F 2.06 9.51 13.15", "F 7.55 3.33 13.13", "F -0.75 5.10 13.12"], "others": ["H 4.42 0.94 13.70", "H 1.52 5.72 13.69", "H -1.16 7.32 13.68", "H -1.28 2.25 13.66", "H 4.15 8.62 13.60", "H 7.56 5.45 13.54", "H 3.82 5.56 13.45", "H -2.97 8.70 13.44", "H 0.98 2.45 13.44", "H 2.67 2.36 13.43", "H 5.50 5.62 13.40", "H -4.64 8.78 13.39", "O 1.85 2.92 13.22", "O 4.66 5.08 13.20", "O -3.76 9.26 13.20", "O 7.06 6.20 13.20", "O -1.34 8.13 13.19", "O 4.14 1.71 13.19", "O 2.25 6.10 13.18", "O -0.54 1.87 13.17", "O 4.89 8.17 13.17", "Ga 1.86 6.34 11.41", "Ga 4.56 1.59 11.40", "Ga -0.95 7.94 11.40", "Ga -0.91 1.61 11.39", "Ga 1.85 9.52 11.38", "Ga 7.33 6.33 11.38", "Ga 4.60 7.98 11.36", "Ga 7.35 3.18 11.35", "Ga -0.92 4.78 11.35", "Ga 1.83 3.17 11.31", "Ga 4.60 4.80 11.30", "Ga -3.66 9.50 11.28", "N 0.90 7.92 10.80", "N 6.40 1.58 10.79", "N 3.67 3.21 10.75", "N 0.92 4.75 10.73", "N 9.18 0.03 10.73", "N -1.82 3.19 10.73", "N -1.85 6.35 10.72", "N 0.93 1.57 10.72", "N 3.67 0.00 10.71", "N 3.68 6.39 10.71", "N 6.41 4.74 10.70", "N 6.43 7.91 10.70"]}, "run_times": ["r²SCAN+rVV10 relaxation of the starting surface in our DFT code, with other functionals' single points (132 atoms): 542 s on 16 vCPUs (AMD EPYC).", "r²SCAN+rVV10 relaxations of a gas in our DFT code, with other functionals' single points, 6 runs (2 to 4 atoms): 29 to 1,851 s each on 8 vCPUs (AMD EPYC, Intel Xeon).", "r²SCAN+rVV10 relaxations with the treatment undone, in our DFT code (132 atoms): 662 s on 16 vCPUs (AMD EPYC).", "HSE06 single points in our DFT code, from r²SCAN+rVV10's states, 2 runs (125 to 132 atoms): 793 to 2,511 s each on 32 vCPUs (AMD EPYC, AMD EPYC 9755).", "basin hopping on the learned potentials PET-MAD-XS and PET-MAD-S (1.6), 2 runs (129 atoms): 1,926 to 2,710 s each on 16 vCPUs (AMD EPYC).", "r²SCAN+rVV10 relaxations of a coverage's candidates in our DFT code, with other functionals' single points, 2 runs (129 atoms): 799 to 3,220 s each on 16 vCPUs (AMD EPYC 9755, Intel Xeon).", "relaxations with a learned potential, and not DFT, 2 runs (129 atoms): 1 s each on one shared H100.", "r²SCAN+rVV10 relaxations of the surfaces that products leave behind, in our DFT code, with other functionals' single points (125 atoms): 634 s on 16 vCPUs (AMD EPYC)."]}